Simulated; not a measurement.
{"formula": "LaYRu2Si4", "space_group": "Pm", "property": "orbital make-up of the electronic states", "method": {"name": "r²SCAN, with Löwdin's projections of the states", "program": "our DFT code", "known_error": "In our tests on 61 crystals, our DFT code and VASP agreed within 0.05 eV on a centre and 1 point on a share nine times in ten, but another choice of orbitals often changes a share by 10 to 60% of itself, and typically moves a centre by 0.1 eV, or by 0.3 for an early metal's d and 0.7 for a metal's p."}, "notes": ["Our DFT code projects the states on free atoms' orbitals, made orthogonal by Löwdin's method, and our own script averages over energy, so counts and shares are approximate.", "A shell's centre is the mean energy of the middle 80% of its filled states, over all its element's atoms, and its marks are the means around their 10% and 90% points. Its count includes its share of the bonds, so a formally empty shell has one too.", "Energies are from the Fermi level, and states are counted down to −12 eV, or −17 for La 5d, Y 4d and Si 3p. A shell may have gaps between its marks, so its centre is a mean and needn't be a level. Weight in a distant band can pull a mark far out, and the centre too.", "Densities of states are of both spins, and are converged to about 5%, except beside narrow peaks and in dips. Those at the Fermi level are averaged over about 0.1 eV, so beside a steep edge they take in its tail.", "The rest of the states lies in shells that aren't named, such as most elements' outer s, or in no orbital, as between the atoms. Most metals' empty p shells aren't projected on, so their neighbours' counts and shares take in part of that weight.", "The d shells of La and Y are wide enough to take in part of the neighbours' states, so their weight in the filled states and at the Fermi level can be too high.", "The f shell of La is empty in the free atom, so its count is mixed in from other states, and its weight in the filled states and at the Fermi level depends much on the projection."], "values": {"filled_shells": {"La 5d": {"electrons_per_atom": 2.3, "centre_eV": -2.69, "lower_mark_eV": -8.0, "upper_mark_eV": -0.5}, "La 4f": {"electrons_per_atom": 0.2, "centre_eV": -1.9, "lower_mark_eV": -5.7, "upper_mark_eV": -0.2}, "Y 4d": {"electrons_per_atom": 2.1, "centre_eV": -2.56, "lower_mark_eV": -7.9, "upper_mark_eV": -0.4}, "Ru 4d": {"electrons_per_atom": 7.5, "centre_eV": -2.79, "lower_mark_eV": -5.4, "upper_mark_eV": -0.9}, "Si 3p": {"electrons_per_atom": 2.7, "centre_eV": -3.6, "lower_mark_eV": -7.5, "upper_mark_eV": -1.1}}, "states_at_the_fermi_level_per_eV_per_atom": 0.41, "mean_states_per_eV_per_atom_in_ranges_from_the_fermi_level": {"−1.5 to 0 eV": 0.57, "−0.3 to 0 eV": 0.39, "0 to 0.3 eV": 0.32, "0 to 1.5 eV": 0.46}, "shares_at_the_fermi_level_percent": {"Ru 4d": 28, "Si 3p": 27, "Y 4d": 17, "La 5d": 17, "La 4f": 3, "the rest": 9}, "states_at_the_fermi_level_per_eV_per_atom_of_its_element": {"La 5d": 0.54, "La 4f": 0.084, "Y 4d": 0.55, "Ru 4d": 0.45, "Si 3p": 0.22}}, "structure": {"cell": {"a": 4.469, "b": 4.078, "c": 8.266, "beta": 102.38}, "sites": [["La", "1a", 0, 0, 0], ["Y", "1b", 0.1801, 0.5, 0.4044], ["Ru", "1a", 0.7053, 0, 0.5833], ["Ru", "1b", 0.4697, 0.5, 0.8085], ["Si", "1a", 0.2561, 0, 0.6879], ["Si", "1a", 0.6256, 0, 0.2927], ["Si", "1b", 0.5528, 0.5, 0.1102], ["Si", "1b", 0.9198, 0.5, 0.7013]], "relaxed_in": "r²SCAN", "starting_structure": "a calculated one from the Open Quantum Materials Database"}, "ground_state": {"method": "r²SCAN", "program": "our DFT code", "energy_above_hull_meV_per_atom": 3, "magnetic_order": "none"}, "notes_on_the_results": {"notes": ["Within 1.5 eV of the Fermi level the density of states, per eV and atom and averaged over about 0.1 eV, is highest (0.78) at −1.00 eV. Within 1.5 eV of the Fermi level it is lowest (0.25) at +0.80 eV."]}, "run_times": {"this_property": ["Our DFT code, r²SCAN single point with density of states (8 atoms, 360 k-points, 1,920-point k-mesh for the density of states): 36 s on 16 vCPUs (AMD EPYC)."]}}